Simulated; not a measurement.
{"formula": "FeTa2O6", "space_group": "P4_2/mnm", "property": "electric field gradients and quadrupole couplings", "method": {"name": "r²SCAN+U (U = 2.5 eV on Fe)", "program": "dft", "known_error": "In our tests on 74 crystals, none a known magnet or with a U, 83 quadrupole couplings lay typically 10% from the measured ones, but small ones can be far off, and in four salts with nearly degenerate d orbitals Fe's Mössbauer splittings were mostly 1.6 to 3 times too large."}, "notes": ["The gradients are for atoms at rest. Vzz is the tensor's principal value of largest size. A coupling is the size of eQVzz/h, for the isotope's tabulated quadrupole moment Q (Stone, IAEA, INDC(NDS)-0833, 2021). A site's number counts its element's sites in the structure's order.", "Spin–orbit coupling is left out, which can move the gradients at and beside Ta. In our tests it moved some heavy elements' by next to nothing, and Bi's in Bi₂Se₃ by over half.", "The gradients are those of the magnetic state, whose order, uneven filling of the orbitals or slight distortion can give a site a gradient or an asymmetry that the structure's symmetry forbids. Where it makes a site's atoms differ, the largest is given. An NQR line leaves out the hyperfine field of that order, which would split it.", "The remaining notes are on the crystal's structure and ground state.", "In our tests on oxides, the gap in r²SCAN with a U missed measured ones by 0.5 eV on average, and was about as often too wide as too narrow.", "r²SCAN+U can choose the wrong magnetic order, or give one to a crystal that really has none."], "caution": "The crystal's structure or ground state is in some doubt; see the notes after the results.", "values": {"sites": {"Fe": {"Vzz_1e21_V_per_m2": 17.4, "asymmetry": 0.29}, "Ta": {"Vzz_1e21_V_per_m2": 7.27, "asymmetry": 0.05, "isotope": "181Ta", "quadrupole_coupling_size_MHz": 557, "highest_NQR_line_MHz": 119}, "O1": {"Vzz_1e21_V_per_m2": 2.58, "asymmetry": 0.6, "Vzz_axis": "at right angles to c (towards a neighbouring Fe)", "isotope": "17O", "quadrupole_coupling_size_MHz": 1.6, "highest_NQR_line_MHz": 0.451}, "O2": {"Vzz_1e21_V_per_m2": -3.07, "asymmetry": 0.67, "Vzz_axis": "at right angles to c", "isotope": "17O", "quadrupole_coupling_size_MHz": 1.9, "highest_NQR_line_MHz": 0.531}}}, "structure": {"cell": {"a": 4.77, "c": 9.203}, "sites": [["Fe", "2a", 0, 0, 0], ["Ta", "4e", 0, 0, 0.3307], ["O", "4f", 0.3116, 0.3116, 0], ["O", "8j", 0.2932, 0.2932, 0.32]], "relaxed_in": "r²SCAN+U (U = 2.5 eV on Fe)", "starting_structure": "a measured one from the Crystallography Open Database"}, "ground_state": {"method": "r²SCAN+U", "program": "dft", "energy_above_hull_meV_per_atom": 0, "magnetic_order": "antiferromagnetic"}, "notes_on_the_results": {"notes": ["By Löwdin's projections, O1's p orbital along the axis of Vzz holds 1.65 electrons, and the two across it 1.69 each on average; O2's p orbital along the axis of Vzz holds 1.71 electrons, and the two across it 1.65 each on average. These counts move charge from anions to cations, so they compare only between sites with like neighbours, and to about 0.03 electron. So small an imbalance says little about the gradient.", "The remaining notes are on the crystal's structure and ground state.", "The electrons with a U may settle in several states, and this is the lowest that a search found in this cell."]}, "run_times": {"this_property": ["r²SCAN+U single point with electric field gradients (36 atoms, 96 k-points, spin-polarised): 24 s on 16 vCPUs (AMD EPYC).", "r²SCAN+U single point (36 atoms, 96 k-points, spin-polarised): 29 s on 16 vCPUs (AMD EPYC).", "Together these used 14 vCPU-minutes."]}}